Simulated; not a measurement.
{"formula": "Fe2Ir6Zn", "space_group": "P4_2/mnm", "property": "band gap", "method": {"name": "HSE06, without phonons or spin–orbit coupling", "program": "dft", "known_error": "In our tests HSE06 closed several narrow gaps, of up to 0.3 eV, and an optical one of 0.75 eV. A zero can also be false where the real crystal has a lower symmetry."}, "notes": ["The remaining notes are on the crystal's structure and ground state.", "r²SCAN puts the magnetic metals Cr, Fe and Co too low in energy beside many of their compounds, so one that has been made can seem unstable, most of all where that element is among its competing phases.", "r²SCAN can give a metal moments that are too large, or that the real one lacks, and can choose the wrong order."], "caution": "The crystal's structure or ground state is in some doubt; see the notes after the results.", "values": {"band_gap_eV": 0.0}, "structure": {"cell": {"a": 8.062, "c": 3.821}, "sites": [["Fe", "4f", 0.3282, 0.3282, 0], ["Ir", "4g", 0.3319, 0.6681, 0], ["Ir", "8i", 0.0033, 0.6651, 0], ["Zn", "2a", 0, 0, 0]], "relaxed_in": "r²SCAN", "starting_structure": "a calculated one from the Alexandria database"}, "ground_state": {"method": "r²SCAN", "program": "dft", "energy_above_hull_meV_per_atom": 95, "band_gap_eV": 0.0, "band_gap_with_spin_orbit_eV": 0.0, "magnetic_order": "ferromagnetic", "kind_of_order_is_decided_in_this_method": false}, "notes_on_the_results": {"notes": ["Neither spin has a gap at the Fermi level in HSE06.", "The remaining notes are on the crystal's structure and ground state.", "The magnetic order is undecided, since the lowest states are too close to rank with confidence."]}, "run_times": {"this_property": ["HSE06 single point with band energies (18 atoms, 64 k-points, bands at 8 k-points, spin-polarised): 4.9 min on 16 vCPUs (Intel Xeon).", "HSE06 single point (18 atoms, 64 k-points, spin-polarised): 99 s on 16 vCPUs (Intel Xeon).", "Together these used 1.7 vCPU-hours."]}}